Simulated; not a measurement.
{"formula": "La2RhAuCd4", "space_group": "Amm2", "property": "electric field gradients and quadrupole couplings", "method": {"name": "r²SCAN", "program": "dft", "known_error": "These runs use's own PAW data, which differ from the ground state's."}, "notes": ["The gradients are for atoms at rest. Vzz is the tensor's principal value of largest size. A coupling is the size of eQVzz/h, for the isotope's tabulated quadrupole moment Q (Stone, IAEA, INDC(NDS)-0833, 2021). A site's number counts its element's sites in the structure's order.", "Spin–orbit coupling is left out, which can move the gradients at and beside Au. In our tests it moved some heavy elements' by next to nothing, and Bi's in Bi₂Se₃ by over half."], "caution": "Some of these results are doubtful; see the notes after them.", "values": {"sites": {"La1": {"Vzz_1e21_V_per_m2": -3.3, "asymmetry": 0.81, "isotope": "139La", "quadrupole_coupling_size_MHz": 16.5, "highest_NQR_line_MHz": 3.28}, "La2": {"Vzz_1e21_V_per_m2": 6.61, "asymmetry": 0.06, "isotope": "139La", "quadrupole_coupling_size_MHz": 32.9, "highest_NQR_line_MHz": 7.05}, "Rh": {"Vzz_1e21_V_per_m2": 16.2, "asymmetry": 0.45}, "Au": {"Vzz_1e21_V_per_m2": 34.3, "asymmetry": 0.45, "Vzz_axis": "along c (towards a neighbouring La)", "isotope": "197Au", "quadrupole_coupling_size_MHz": 454, "highest_NQR_line_MHz": 234}, "Cd1": {"Vzz_1e21_V_per_m2": 4.26, "asymmetry": 0.41}, "Cd2": {"Vzz_1e21_V_per_m2": -5.93, "asymmetry": 0.93}}}, "structure": {"cell": {"a": 8.492, "b": 4.416, "c": 10.081}, "sites": [["La", "2a", 0, 0, 0], ["La", "2b", 0.5, 0, 0.1207], ["Rh", "2a", 0, 0, 0.2563], ["Au", "2b", 0.5, 0, 0.8305], ["Cd", "4c", 0.1972, 0, 0.7007], ["Cd", "4c", 0.2879, 0, 0.4072]], "relaxed_in": "r²SCAN", "starting_structure": "a calculated one from the Open Quantum Materials Database"}, "ground_state": {"method": "r²SCAN", "program": "dft", "energy_above_hull_meV_per_atom": 0, "magnetic_order": "none"}, "notes_on_the_results": {"notes": ["By Löwdin's projections in the DFT code, Au's d orbitals hold 9.66 electrons, and dxy + dx²−y² − (dxz + dyz)/2 − dz² is +0.05, with z along the axis of Vzz. These counts move charge from anions to cations, so they compare only between sites with like neighbours, and to about 0.03 electron. A positive imbalance makes Vzz more positive, but uneven p orbitals, which aren't counted, often outweigh it.", "The gradient at Au is less sure than the known error says. Those of linear gold(I) were 11 to 38% too small, and those of square-planar gold(III) up to 1.9 mm/s off, most of all where the measured one is near zero.", "At La1, La2, Rh, Cd1 and Cd2, a coarser mesh of k-points may change the gradient by up to a quarter, or by 0.04 × 10²¹ V/m² where it is small.", "Where the asymmetry is near 1, Vzz's sign and axis say little."]}, "run_times": {"this_property": ["r²SCAN single point with electric field gradients (8 atoms, 2,240 k-points): 55 s on 16 vCPUs (Intel Xeon).", "r²SCAN single point with electric field gradients on a coarser k-mesh as a check (8 atoms, 1,024 k-points): 2.9 min on 4 vCPUs (Intel Xeon).", "r²SCAN single point (8 atoms, 480 k-points): 71 s on 4 vCPUs (Intel Xeon).", "Together these used 31 vCPU-minutes."]}}